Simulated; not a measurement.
{"formula": "MnSi", "space_group": "P2_13", "property": "a calculation that gave no result", "of": "an insulator's band gap by Slater's half-occupation idea, a semilocal stand-in for GW", "method": {"name": "the DFT-1/2 method, starting from the crystal as relaxed in HSE06", "program": "Our DFT code for the ground state", "in_general": "Ferreira, Marques and Teles's method (2008) adds to PBEsol the change in an atom's potential on losing half an electron, cut off to give the widest gap. It is self-consistent, without spin–orbit coupling. Against Tran and Blaha's measured gaps (2017), ours average 0.3 eV too wide for 32 semiconductors (at worst 1.0), and too narrow for five wide-gap oxides (0.5), seven wide-gap halides (1.0), and copper(I) oxide and halides (0.9). Quantum ESPRESSO 7.5's atomic code gives that change in the potential, and VASP the levels. Our own scripts trim the change, add it to the PAW data, choose the shells and radii, and find the band edges."}, "notes": ["Its times may leave out other runs that it had begun."], "structure": {"cell": {"a": 4.743}, "sites": [["Mn", "4a", 0.1081, 0.1081, 0.1081], ["Si", "4a", 0.403, 0.403, 0.403]], "relaxed_in": "HSE06", "starting_structure": "a measured one from the Crystallography Open Database"}, "notes_on_the_results": {"notes": ["PBEsol-1/2 corrects the shells at the top of the valence bands, and the crystal is plainly a metal, which has no such top."]}}